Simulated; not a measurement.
{"formula": "Pt12AuIn3", "space_group": "P4/mmm", "property": "Mössbauer parameters", "of": {"nucleus": "197Au"}, "method": {"name": "r²SCAN", "program": "dft", "known_error": "Those of linear gold(I) were 11 to 38% too small, and those of square-planar gold(III) up to 1.9 mm/s off, most of all where the measured one is near zero."}, "notes": ["Spin–orbit coupling is left out, which can move the gradients at and beside Pt, Au and In. In our tests it moved some heavy elements' by next to nothing, and Bi's in Bi₂Se₃ by over half."], "caution": "Some of these results are doubtful; see the notes after them.", "structure": {"cell": {"a": 4.007, "c": 16.031}, "sites": [["Pt", "1a", 0, 0, 0], ["Pt", "1b", 0, 0, 0.5], ["Pt", "2g", 0, 0, 0.2498], ["Pt", "4i", 0, 0.5, 0.1249], ["Pt", "4i", 0, 0.5, 0.3745], ["Au", "1c", 0.5, 0.5, 0], ["In", "1d", 0.5, 0.5, 0.5], ["In", "2h", 0.5, 0.5, 0.2486]], "relaxed_in": "r²SCAN", "starting_structure": "a calculated one from the Alexandria database"}, "values": {"sites": {"Au": {"isomer_shift_mm_per_s": null, "quadrupole_splitting_mm_per_s": 0.03}}}, "ground_state": {"method": "r²SCAN", "program": "dft", "energy_above_hull_meV_per_atom": 23, "magnetic_order": "none"}, "notes_on_the_results": {"notes": ["The parameters are for atoms at rest. Velocities are for the γ ray of 77.3 keV. The splitting has the sign of eQVzz, for the ground level's tabulated quadrupole moment Q of +547 mb (Stone, IAEA, INDC(NDS)-0833, 2021).", "At Au the isomer shift comes out as −0.33 mm/s.", "At Au, a coarser mesh of k-points changes the quadrupole splitting by 0.01 mm/s.", "So its gradient, in 10²¹ V/m², isn't given as a value: Vzz = +0.24 along c and η = 0.", "By Löwdin's projections in the DFT code, Au's d orbitals hold 9.65 electrons, and dxy + dx²−y² − (dxz + dyz)/2 − dz² is −0.02, with z along the axis of Vzz. These counts move charge from anions to cations, so they compare only between sites with like neighbours, and to about 0.03 electron. A positive imbalance makes Vzz more positive, but uneven p orbitals, which aren't counted, often outweigh it.", "The isomer shift is against a source in Pt, from the density at the nucleus by a straight line that is fitted to the measured shifts of 12 sites. It misses those by nearly a fifth of their range, so the shift isn't given as a value."]}, "run_times": {"this_property": ["r²SCAN single point with electric field gradients (16 atoms, 726 k-points): 1.9 min on 4 vCPUs (Intel Xeon).", "r²SCAN single point with electric field gradients on a coarser k-mesh as a check (16 atoms, 324 k-points): 44 s on 4 vCPUs (Intel Xeon).", "r²SCAN single point (16 atoms, 864 k-points): 34 s on 16 vCPUs (AMD EPYC).", "Together these used 20 vCPU-minutes."]}}